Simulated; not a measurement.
{"property": "capture of carriers at a defect's level", "host": "Hf₀.₅Zr₀.₅O₂ in hafnia's polar orthorhombic form, with Hf and Zr in alternate (001) planes", "formula": "HfZrO4", "space_group": "Pc", "defect": "Y on a site of Zr next to Y on a site of Zr", "symbol": "Y_Zr–Y_Zr", "level": "(0/-1)", "series": ["Capture at the levels of Y_Zr–Y_Zr in Hf₀.₅Zr₀.₅O₂ in hafnia's polar orthorhombic form, with Hf and Zr in alternate (001) planes", "Capture at the (0/-1) level of Y_Zr in Hf₀.₅Zr₀.₅O₂ in hafnia's polar orthorhombic form, with Hf and Zr in alternate (001) planes, alone and with a neighbouring defect"], "method": "Every value is calculated by DFT, and not measured, in our plane-wave PAW DFT code. Each is under its method's name: the screened hybrid HSE06; DD-r²SCAN, which is r²SCAN with a share of 1/ε∞ = 0.205 of unscreened exact exchange; the middle-range hybrid HISS; or plain r²SCAN, whose gap is too narrow. The cell has 144 sites, on r²SCAN's lattice, with one mean-value k-point and smooth cutoffs centred on 510 eV (HSE06 and HISS) and 540 eV (DD-r²SCAN and r²SCAN). Each charge's start came from a search of many sites, shapes and spins in r²SCAN and HSE06, on an earlier build. HSE06 relaxed those starts. To find two states that a downhill path joins, one charge's structure is then given the other charge and relaxed. Each method relaxed both states at those spins, and followed each along the line through the minima, with closed shells kept unpolarised. Lower electronic states were searched for at both minima's structures, and not at the other points. The points take a looser SCF tolerance than the default, which moved a test's energy by under 0.2 meV. Where the carrier leaves its orbital on the defect, the difference of the two curves is extended as a straight line. Levels have Kumagai and Oba's correction (Phys. Rev. B 89, 195205), and count from that method's own band edges. The ions beyond the cell are added, as a second vibration that a point charge displaces, to the relaxation energies, Huang–Rhys factors, light, barriers and cross-sections. Cross-sections follow Alkauskas, Yan and Van de Walle (Phys. Rev. B 90, 075202), on each method's anharmonic curves. All take HSE06's electron–phonon coupling with the bands within 26 meV of the edge, uncorrected for the cell's charge, and a point charge's Sommerfeld factor at HSE06's harmonic mean mass. That analysis is by our own code. There is no spin–orbit coupling, dispersion term, vibrational entropy or narrowing of the gap by vibrations.", "lab_check": {"result": "This kind missed most of the marks that were set before it was compared with measurements. Only its levels passed. The figures are HSE06's, mostly for Si, Ge and GaN, and no gate oxide or silicon nitride was checked.", "levels": "Passed in HSE06 and DD-r²SCAN, and missed in the other two. 55 of 57 were found, and missed by 0.13 eV on average (10% of the gap), and by up to 0.67. DD-r²SCAN's missed by 0.13, HISS's by 0.18 and r²SCAN's by 0.28. Differences within a host missed by 0.14 eV, which is 90% of their mean size, though those over 0.2 eV had the right sign in 93% of pairs. The only three in oxides (Ga₂O₃ and ZnO) were all about 0.4 eV too shallow (34 to 71% of their depth). HSE06's gaps of GaN and AlN are 8% too narrow, and the other hybrids' 5 to 16% too wide. Oxides' gaps may be further off.", "relaxation_energies": "Missed. 20 were too large by 0.17 eV on average (53% of the measured mean), as an offset and not a factor, and the other hybrids' were larger still. In GaN about 0.07 eV of that comes from how the measured ones are defined. Changes within a host were good to 28%, and those over 0.1 eV had the right sign in 96% of pairs. Ten phonon energies were 37% too low, largely as they leave out the ions beyond the cell.", "light": "Missed. All 16 energies were too low, by 0.45 eV on average (17%; DD-r²SCAN's missed by 12% and HISS's by 11%) and by up to 1.3 in ZnO, though changes over 0.2 eV within a host all had the right sign. Ten widths in GaN were within 11% on average, but their order was unreliable.", "cross_sections": "Missed badly. 30 of 44 got a value. The 16 that release under three times their relaxation energy were off by a median factor of 10, and by up to 10⁵. The other 14 were off by a median factor of about 6,000, and by up to 10¹⁰ or more, nearly all too low, as were all 7 at attractive centres.", "barriers": "Missed. The cross-sections' own had a value for only 11, which missed by 0.02 eV on average, or as much as their size. Of the 16 classical barriers on the curves, 8 were under 0.1 eV, and the rest were 0.12 to 2.3 eV. So a high barrier or a small cross-section here doesn't show that the real capture is slow."}, "known_error": "A random sample, of 69 levels of 25 defects, was repeated in HSE06 in a cell about twice as large, at one k-point. In gaps over 2 eV the levels moved by 0.3% of the gap on average, the relaxation energies by 1.5% of their mean and the barriers by 5% of theirs. In narrower gaps those were 1.3%, 7% and 27%, the last mostly in a few cases. Cross-sections typically moved under twofold, but at worst by over 10⁵ (in Ge). By the later, fuller set of those repeats, about one in nine distances between the minima, and one in seven Huang–Rhys factors, moved by 10% or more. Searching 26 crossings in all coordinates changed their barriers by about 20% of their mean, and lowered 5 by over 0.1 eV. In a small cell, VASP's HSE06 repeated 172 sums of the two relaxation energies to 0.3% of their mean in the wider gaps, and to 0.5% in the narrower. In one more it ended in another electronic state, and was 55% higher. A barrier that rests on an extended curve is rough. Searching 61 defects again, with three times the random moves, found a lower state at 7 of their 183 stable charges (4%).", "definitions": "Q is the mass-weighted distance along the straight line from the higher charge's minimum (x = 0) to the lower's (x = 1). A charge's relaxation energy is its energy at the other's structure above its own minimum. Its phonon energy is from the cell's curvature along Q about that minimum, and its Huang–Rhys factor counts the phonons in its relaxation. A barrier on the curves is the least classical energy at which the two states meet, with the carrier at its band's edge. Tunnelling or a crossing off the line can make a real activation energy far lower, and a repulsive centre's field adds to it. Marcus's is (released − λ)²/4λ, for the mean relaxation energy λ, where the two are within twofold. A capture is inverted if it releases more than the final charge's relaxation energy. Light's energies are vertical ones, between the level and that band's edge. They're given where they lie in the gap and both charges keep the carrier on the defect, and don't show that it glows. A width is at half height, for a Gaussian. It takes one vibration along the line for all those in the cell, and so is narrower than they would give wherever soft and stiff ones both take part. A cross-section is for direct capture by many phonons alone, into one final structure, and is the coefficient over √(3kT/m), with the density-of-states mass. It leaves out capture through excited or hydrogen-like states, other vibrations, Auger capture and light, so a real one can be far larger. The carrier is taken to be in its band, though many oxides trap holes by themselves. A host's atom between the sites, with an empty site beside it, has sometimes just swung aside by about 1 Å, with its bonds whole. A small v is a vacancy.", "notes_with_values_in_HSE06_unless_they_name_another_method": ["In this host HSE06 traps a hole with no defect, about 0.35 eV from its band's edge. So a defect binds one only by as much as its level is deeper than that.", "Some of these results are doubtful; see the notes after them."], "band_gap_eV": {"HSE06": 5.62, "DD-r²SCAN": 6.33, "HISS": 6.49, "r²SCAN": 4.47}, "level_above_valence_band_eV": {"HSE06": 1.36, "DD-r²SCAN": 1.49, "HISS": 1.88, "r²SCAN": 0.23}, "distance_between_the_minima_u½Å": {"HSE06": 5.26, "DD-r²SCAN": 5.47, "HISS": 5.71, "r²SCAN": 5.44}, "longest_move_of_an_atom_Å": {"HSE06": 0.69, "DD-r²SCAN": 0.69, "HISS": 0.73, "r²SCAN": 0.7}, "part_of_each_relaxation_energy_from_ions_beyond_the_cell_eV": 0.29, "states": [{"charge": 0, "net_spin_μB": 0, "structure_in_HSE06": "One Y lies on a 7-fold site of Zr, with 8 O at 2.16 to 3.05 Å. One Y lies on a 7-fold site of Zr, with 8 O at 2.11 to 2.92 Å. Those two atoms are 3.72 Å apart. Of the host's other atoms, these have drawn together: O–O from 2.72 to 1.46 Å. Of the host's other atoms, these have drawn apart: O–Hf from 2.14 to 3.04 Å.", "relaxation_is_a_rough_one_from_an_extended_curve_in": "HSE06, DD-r²SCAN, HISS and r²SCAN", "relaxation_energy_eV": {"HSE06": 2.37, "DD-r²SCAN": 2.45, "HISS": 3.31, "r²SCAN": 1.15}, "phonon_energy_meV": {"HSE06": 66, "DD-r²SCAN": 65, "HISS": 71, "r²SCAN": 59}, "Huang_Rhys_factor": {"HSE06": 35.0, "DD-r²SCAN": 37.0, "HISS": 46.0, "r²SCAN": 18.0}}, {"charge": -1, "net_spin_μB": 1, "structure_in_HSE06": "One Y lies on a 7-fold site of Zr, with 7 O at 2.16 to 2.36 Å. One Y lies on a 7-fold site of Zr, with 8 O at 2.11 to 3.07 Å. Those two atoms are 3.75 Å apart.", "relaxation_is_a_rough_one_from_an_extended_curve_in": "HSE06, DD-r²SCAN, HISS and r²SCAN", "relaxation_energy_eV": {"HSE06": 4.38, "DD-r²SCAN": 4.49, "HISS": 4.92, "r²SCAN": 4.05}, "phonon_energy_meV": {"HSE06": 28, "DD-r²SCAN": 29, "HISS": 31, "r²SCAN": 26}, "Huang_Rhys_factor": {"HSE06": 150.0, "DD-r²SCAN": 150.0, "HISS": 150.0, "r²SCAN": 150.0}}], "electron_capture": {"reaction": "Y_Zr–Y_Zr(0) + e⁻ → Y_Zr–Y_Zr(-1)", "centre": "neutral", "energy_released_eV": {"HSE06": 4.26, "DD-r²SCAN": 4.84, "HISS": 4.62, "r²SCAN": 4.24}, "barrier_rests_on_an_extended_curve_in": "HSE06, DD-r²SCAN, HISS and r²SCAN", "barrier_on_the_curves_eV": {"HSE06": 0.0, "DD-r²SCAN": "0.0 to 0.2, by where the extension begins", "HISS": 0.01, "r²SCAN": "0.0 to 0.3, by where the extension begins"}, "Marcus's_barrier_eV": {"HSE06": 0.06, "DD-r²SCAN": 0.14, "HISS": 0.02}, "no_cross_section": "No usable electron–phonon coupling was obtained."}, "hole_capture": {"reaction": "Y_Zr–Y_Zr(-1) + h⁺ → Y_Zr–Y_Zr(0)", "centre": "attractive", "energy_released_eV": {"HSE06": 1.36, "DD-r²SCAN": 1.49, "HISS": 1.88, "r²SCAN": 0.23}, "barrier_rests_on_an_extended_curve_in": "r²SCAN", "Marcus's_barrier_eV": {"HSE06": 0.3, "DD-r²SCAN": 0.28, "HISS": 0.3}, "no_cross_section": "No usable electron–phonon coupling was obtained."}, "agreement_between_methods": {"the_level_lies": {"in the gap's lower half": "HSE06, DD-r²SCAN, HISS and r²SCAN"}, "the_lower_barrier_on_the_curves_is": {"the electron's": "HSE06 and HISS"}, "the_electron's_capture_is": {"not inverted": "HSE06 and HISS", "inverted": "DD-r²SCAN and r²SCAN"}, "the_hole's_capture_is": {"not inverted": "HSE06, DD-r²SCAN, HISS and r²SCAN"}, "range_of_λ_among_the_hybrids_as_percent_of_its_mean": 20}, "atoms_in_HSE06": {"orbital_that_takes_the_carrier": "By Löwdin's projections at x = 0.5 and one k-point, which can make like atoms differ, it has 43% on O13 (mostly p), 37% on O14 (mostly p) and 6% on O10 (mostly p), and 7% on the half of the atoms that is furthest from the defect.", "bonds_and_near_distances_that_change_most_Å_from_0_to_-1": ["O13–O14 1.457 → 2.417", "O14–Hf2 3.044 → 2.254", "O13–Zr1 2.927 → 3.118", "O10–Y2 2.920 → 3.070", "Hf1–O16 2.082 → 2.190", "O15–Zr1 2.133 → 2.229"], "columns": "atom | place at x = 0, in Å from the defect's middle | move to x = 1, in Å | moments at x = 0 and 1, in μB | Bader charges likewise", "nearest_atoms": ["Y1 | 1.30 1.32 0.01 | 0.00 0.01 0.00 | 0.00 0.00 | 2.28 2.27", "Y2 | -1.30 -1.32 -0.01 | -0.01 -0.02 -0.01 | 0.00 0.01 | 2.28 2.27", "O1 | -0.48 0.41 -0.89 | -0.01 0.00 0.03 | 0.00 0.00 | -1.39 -1.40", "O2 | 2.19 -0.47 -0.81 | 0.00 0.00 0.02 | 0.00 0.00 | -1.38 -1.38", "O3 | 0.09 -2.43 1.32 | -0.01 0.02 0.01 | 0.00 0.00 | -1.40 -1.40", "O4 | 2.73 2.41 1.35 | 0.00 0.00 0.00 | 0.00 0.00 | -1.40 -1.40", "O5 | -2.47 -2.78 -1.29 | -0.01 -0.01 -0.02 | 0.00 0.00 | -1.40 -1.41", "O6 | -3.15 -0.29 -0.84 | -0.04 -0.03 0.05 | 0.00 0.01 | -1.35 -1.36", "O7 | 0.17 2.84 -1.33 | 0.00 0.00 0.01 | 0.00 0.00 | -1.40 -1.40", "O8 | 0.05 2.79 1.33 | -0.01 0.00 0.00 | 0.00 0.00 | -1.39 -1.40", "O9 | 0.28 -2.43 -1.32 | 0.00 -0.01 0.01 | 0.00 0.00 | -1.39 -1.39", "O10 | 0.39 0.17 1.84 | 0.11 0.05 0.06 | 0.00 0.09 | -1.40 -1.36", "O11 | 2.93 2.41 -1.30 | 0.00 0.01 0.01 | 0.00 0.00 | -1.39 -1.39", "O12 | -2.60 -2.74 1.36 | -0.04 0.02 -0.02 | 0.00 0.00 | -1.40 -1.40", "O13 | -2.33 -0.08 1.86 | 0.26 -0.12 0.06 | 0.00 0.65 | -0.77 -0.96", "O14 | -3.75 0.24 1.77 | -0.68 0.06 0.06 | 0.00 0.19 | -0.74 -1.28", "Hf1 | -3.68 -1.61 2.71 | -0.03 0.16 -0.10 | 0.00 0.00 | 2.73 2.76", "Zr1 | -3.90 1.40 -0.13 | -0.07 -0.06 0.11 | 0.00 0.00 | 2.72 2.72", "O15 | -2.42 2.37 -1.32 | -0.01 -0.02 0.04 | 0.00 0.00 | -1.38 -1.39", "O16 | -2.38 -2.75 3.87 | -0.02 0.05 -0.03 | 0.00 0.00 | -1.38 -1.39", "Hf2 | -6.41 1.44 2.64 | 0.14 -0.07 -0.07 | 0.00 0.01 | 2.75 2.77"]}, "curves_in_HSE06": {"columns": "x | Q in u½Å | the cell's energy in eV above its own minimum, of Y_Zr–Y_Zr(0) | of Y_Zr–Y_Zr(-1). Brackets mark a point that the curve leaves out, as one charge's electrons are changing their state there or before it, and a dash one that wasn't obtained.", "points": ["-0.33 | -1.75 | 2.667 | –", "-0.26 | -1.39 | 1.451 | –", "-0.19 | -0.99 | 0.629 | –", "-0.13 | -0.69 | 0.275 | (4.564)", "0.00 | 0.00 | 0.000 | (3.988)", "0.17 | 0.88 | 0.263 | 2.469", "0.33 | 1.75 | 0.793 | 1.315", "0.50 | 2.63 | 1.328 | 0.634", "0.67 | 3.50 | 1.719 | 0.257", "0.83 | 4.38 | 1.913 | 0.063", "1.00 | 5.26 | (1.975) | 0.000", "1.25 | 6.57 | (2.118) | 0.186", "1.43 | 7.52 | (2.514) | 0.673", "1.58 | 8.32 | (3.235) | 1.466", "1.72 | 9.05 | (4.394) | 2.674"]}, "host_crystal": {"primitive_cell_Å": ["0.0000 5.0511 0.0000", "-0.0077 0.0000 5.0781", "5.2654 0.0000 -0.0080"], "supercell_matrix": [[-2, 1, -1], [1, -2, -1], [-1, -2, 1]], "nearest_image_Å": 12.5, "means_over_directions_in_r²SCAN": {"optical_permittivity": 4.88, "static_permittivity": 23.6, "mean_longitudinal_optical_phonon_meV": 83}, "masses_of_one_band_and_valley_in_HSE06": {"electron": {"density_of_states": 1.8, "harmonic_mean": 1.8}, "hole": {"density_of_states": 2.5, "harmonic_mean": 1.7}}}, "notes_on_the_results": {"notes_with_values_in_HSE06_unless_they_name_another_method": ["This Y_Zr–Y_Zr(-1) lies 0.03 eV above the lowest that was found at that charge. The level between the two charges' lowest states is at 1.33 eV from the valence band's edge.", "Y_Zr–Y_Zr(-1) is never the lowest charge (a negative U), by at least 0.28 eV: 0 and -2 are equal at 1.05 eV from the valence band's edge.", "In HSE06, DD-r²SCAN, HISS and r²SCAN an atom moves by over 0.6 Å, so one straight vibration describes the change only roughly."]}, "run_times": ["HSE06 relaxation and search for lower electronic states in our DFT code, 3 runs (144 atoms): 34 to 39 s each on one H100.", "HSE06 in our DFT code: both charges' relaxations, the points of both curves, and the searches for lower electronic states (144 atoms): 316 s on one H100.", "HSE06 relaxation of the perfect supercell, and band edges in the primitive cell, in our DFT code (144 atoms): 24 s on one H200.", "DD-r²SCAN in our DFT code: both charges' relaxations, the points of both curves, and the searches for lower electronic states (144 atoms): 325 s on one H100.", "DD-r²SCAN relaxation of the perfect supercell, and band edges in the primitive cell, in our DFT code (144 atoms): 24 s on one H200.", "HISS in our DFT code: both charges' relaxations, the points of both curves, and the searches for lower electronic states (144 atoms): 362 s on one H100.", "HISS relaxation of the perfect supercell, and band edges in the primitive cell, in our DFT code (144 atoms): 34 s on one H200.", "r²SCAN in our DFT code: both charges' relaxations, the points of both curves, and the searches for lower electronic states (144 atoms): 1,453 s on 32 vCPUs (AMD EPYC 9755).", "r²SCAN relaxation of the perfect supercell, and band edges in the primitive cell, in our DFT code (144 atoms): 17 s on 32 vCPUs (AMD EPYC)."]}